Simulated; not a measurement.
{"formula": "CrF5", "space_group": "P2_1", "property": "magnetic ground state among collinear orders", "method": {"name": "r²SCAN+U+rVV10 (U = 1 eV on Cr)", "program": "dft", "known_error": "On oxides and halides with a U in our tests, it told rightly whether a magnet has a net moment or is an antiferromagnet in 158 of 184, missed measured ordered moments by 0.3 μB on average, and gave an order to 10 of 11 that really have none. Its competing phases and elements may have used any of our builds. Put on one zero, their energies agreed within 0.13 meV per atom in nine of ten, but about one magnetic run in fifty ended in another state."}, "notes": ["The moments are spins alone, and a site's is that within a sphere whose radius is about 0.4 of its atom's shortest bond.", "A label such as Cr1 counts that element's sites, in the structure's order.", "In our tests on five chlorides and bromides, the gap in r²SCAN with a U was up to 1.5 eV too narrow. We have tested no fluoride, whose gap may be several eV too narrow."], "caution": "Some of these results are doubtful; see the notes after them.", "values": {"magnetic_order": "antiferromagnetic", "kind_of_order_is_decided_in_this_method": true, "net_moment_μB_per_formula_unit": 0.0, "site_moments_μB": {"Cr1": [0.83, -0.83], "Cr2": [0.83, -0.83], "F1": [0.05, -0.05], "F2": [0.06, -0.06], "F6": [0.03, -0.03], "F5": [0.03, -0.03], "F9": [0.06, -0.06], "F10": [0.06, -0.06]}, "list_of_orders": [{"order": "the ground state's order (spins opposed in all of the Cr1–Cr2 pairs at 3.64 Å, all at 3.66 Å, all of the Cr1–Cr1 pairs at 4.77 Å and none of the Cr1–Cr2 pairs at 4.86 Å)", "energy_meV_per_magnetic_atom": -1.5}, {"order": "spins opposed in all of the Cr1–Cr2 pairs at 3.64 Å, all at 3.66 Å, none of the Cr1–Cr1 pairs at 4.77 Å and none of the Cr1–Cr2 pairs at 4.86 Å", "energy_meV_per_magnetic_atom": -1.1}, {"order": "spins opposed in none of the Cr1–Cr2 pairs at 3.64 Å, all at 3.66 Å, none of the Cr1–Cr1 pairs at 4.77 Å and none of the Cr1–Cr2 pairs at 4.86 Å", "energy_meV_per_magnetic_atom": -0.9}, {"order": "parallel spins", "energy_meV_per_magnetic_atom": 0}]}, "structure": {"cell": {"a": 5.223, "b": 8.673, "c": 6.75, "beta": 94.22}, "sites": [["Cr", "2a", 0.1818, 0, 0.0557], ["Cr", "2a", 0.2808, 0.4061, 0.5844], ["F", "2a", 0.1506, 0.1325, 0.2385], ["F", "2a", 0.2005, 0.8312, 0.932], ["F", "2a", 0.0213, 0.5873, 0.1196], ["F", "2a", 0.117, 0.405, 0.8346], ["F", "2a", 0.4357, 0.4069, 0.3699], ["F", "2a", 0.4491, 0.0832, 0.9714], ["F", "2a", 0.3912, 0.8907, 0.2601], ["F", "2a", 0.015, 0.9153, 0.5412], ["F", "2a", 0.2855, 0.2123, 0.615], ["F", "2a", 0.317, 0.5985, 0.628]], "relaxed_in": "r²SCAN+U+rVV10 (U = 1 eV on Cr)", "starting_structure": "a guess, made by putting other elements into another crystal's structure, and relaxing or resizing it with learned potentials"}, "ground_state": {"method": "r²SCAN+U+rVV10", "program": "dft", "energy_above_hull_meV_per_atom": 0}, "notes_on_the_results": {"notes": ["By their coarse meshes of k-points, the list's energies can be several meV off.", "The crystal's relaxation moved far from the starting structure.", "Spins are opposed in all of the Cr1–Cr2 pairs at 3.64 Å and in all at 3.67 Å. The pairs that F bridges at over 140° are Cr–F–Cr at 3.67 Å (141°), all opposed.", "This is the lowest state found from 24 collinear starts. The list's distances and energies, per Cr, are from rougher runs with fewer k-points, on the structure relaxed from parallel spins. With the two compared states relaxed and with the full k-points, this state lies 1.6 meV per Cr below parallel spins. The list leaves out further states, from −0.7 up.", "The electrons with a U may settle in several states, and this is the lowest that a search found in this cell."]}}